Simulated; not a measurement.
{"formula": "Sc3FeC3", "space_group": "Cmcm", "property": "electric field gradients and quadrupole couplings", "method": {"name": "r²SCAN", "program": "dft", "known_error": "In our tests on 74 crystals, none a known magnet or with a U, 83 quadrupole couplings lay typically 10% from the measured ones, but small ones can be far off, and in four salts with nearly degenerate d orbitals Fe's Mössbauer splittings were mostly 1.6 to 3 times too large."}, "notes": ["The gradients are for atoms at rest. Vzz is the tensor's principal value of largest size. A coupling is the size of eQVzz/h, for the isotope's tabulated quadrupole moment Q (Stone, IAEA, INDC(NDS)-0833, 2021). A site's number counts its element's sites in the structure's order.", "The gradients are those of the magnetic state, whose order, uneven filling of the orbitals or slight distortion can give a site a gradient or an asymmetry that the structure's symmetry forbids. Where it makes a site's atoms differ, the largest is given. An NQR line leaves out the hyperfine field of that order, which would split it.", "The remaining notes are on the crystal's structure and ground state.", "r²SCAN puts the magnetic metals Cr, Fe and Co too low in energy beside many of their compounds, so one that has been made can seem unstable, most of all where that element is among its competing phases.", "r²SCAN can give a metal moments that are too large, or that the real one lacks, and can choose the wrong order."], "caution": "Some of these results are doubtful; see the notes after them.", "structure": {"cell": {"a": 8.09, "b": 9.619, "c": 4.694}, "sites": [["Sc", "4c", 0, 0.1084, 0.25], ["Sc", "8g", 0.2195, 0.3794, 0.25], ["Fe", "4c", 0, 0.693, 0.25], ["C", "4c", 0, 0.8792, 0.25], ["C", "8g", 0.2092, 0.6254, 0.25]], "relaxed_in": "r²SCAN", "starting_structure": "a calculated one from the Alexandria database"}, "values": {"sites": {"Sc1": {"Vzz_1e21_V_per_m2": 2.4, "asymmetry": 0.49, "Vzz_axis": "along b (towards a neighbouring C)", "isotope": "45Sc", "quadrupole_coupling_size_MHz": 12.7, "highest_NQR_line_MHz": 2.66}, "Sc2": {"Vzz_1e21_V_per_m2": 2.97, "asymmetry": 0.96, "Vzz_axis": "towards a neighbouring C", "isotope": "45Sc", "quadrupole_coupling_size_MHz": 15.8, "highest_NQR_line_MHz": 3.05}, "Fe": {"Vzz_1e21_V_per_m2": -6.1, "asymmetry": 0.41}, "C1": {"Vzz_1e21_V_per_m2": 0.79, "asymmetry": 0.19}, "C2": {"Vzz_1e21_V_per_m2": -1.03, "asymmetry": 0.5}}}, "ground_state": {"method": "r²SCAN", "program": "dft", "energy_above_hull_meV_per_atom": 53, "magnetic_order": "antiferromagnetic"}, "notes_on_the_results": {"notes": ["At Fe, C1 and C2, a coarser mesh of k-points may change the gradient by up to a quarter, or by 0.04 × 10²¹ V/m² where it is small.", "Where the asymmetry is near 1, Vzz's sign and axis say little."]}, "run_times": {"this_property": ["r²SCAN single point with electric field gradients, 2 runs (14 atoms, spin-polarised): 60 s (512 k-points) and 1.7 min (1,024 k-points) on 16 vCPUs (AMD EPYC)."]}}